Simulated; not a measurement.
{"formula": "Y2RuAuC", "space_group": "P4/mmm", "property": "plasma frequency and Fermi velocity", "method": {"name": "r²SCAN", "program": "The DFT code and BoltzTraP2 26.3.1", "known_error": "In our tests on 28 metals, its plasma frequencies missed the measured ones by 13% in the median and were mostly too high, most of all in the magnets Fe and FeSn, at 1.7 and 2.6 times the measured."}, "notes": ["BoltzTraP2 interpolated the bands from 504 irreducible k-points. The sums over the Fermi surface are at 300 K, without spin–orbit coupling. The plasma frequency is Drude's, unscreened. All electrons are taken to have one mean free path λ, which isn't calculated. Correlations that make electrons heavier are left out."], "structure": {"cell": {"a": 4.975, "c": 3.857}, "sites": [["Y", "2e", 0, 0.5, 0.5], ["Ru", "1a", 0, 0, 0], ["Au", "1c", 0.5, 0.5, 0], ["C", "1b", 0, 0, 0.5]], "relaxed_in": "r²SCAN", "starting_structure": "a calculated one from the Alexandria database"}, "values": {"plasma_frequency_eV": 4.93, "rms_fermi_velocity_1e5_m_per_s": 6.4, "resistivity_times_mean_free_path_1e-16_ohm_m2": 13.5, "lowest_plasma_frequency_eV": 4.09, "highest_plasma_frequency_eV": 6.29, "resistivity_times_mean_free_path_along_best_axis_1e-16_ohm_m2": 8.57, "resistivity_times_mean_free_path_along_worst_axis_1e-16_ohm_m2": 18.9}, "ground_state": {"method": "r²SCAN", "program": "dft", "energy_above_hull_meV_per_atom": 0, "magnetic_order": "none"}, "notes_on_the_results": {"notes": ["The plasma frequency is 4.09 eV in the ab plane and 6.29 along c, with a root mean square of 4.93. On their own k-mesh, these sums have 0.43 states per eV and atom at the Fermi level.", "The resistivity times λ is 18.9 × 10⁻¹⁶ Ω m² in the ab plane and 8.57 along c, with a harmonic mean of 13.5."]}, "run_times": {"this_property": ["r²SCAN single point with band energies, 4 runs (5 atoms, 448 k-points): from 11 s (bands at 90 k-points) to 20 s (bands at 320 k-points) on 4 vCPUs (AMD EPYC), summing to 64 s.", "r²SCAN single point with band energies (5 atoms, 448 k-points, bands at 504 k-points): 8 s on 16 vCPUs (AMD EPYC).", "BoltzTraP2, band interpolation and Boltzmann transport, 3 runs (5 atoms, 5 bands): from 7 s (90 irreducible k-points) to 8 s (504 irreducible k-points) on 4 vCPUs (AMD EPYC), summing to 22 s.", "Together these used 7.9 vCPU-minutes."]}}